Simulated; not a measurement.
{"formula": "NbBr5", "space_group": "P-1", "property": "relaxed structure and ground state", "method": {"name": "r²SCANh", "program": "dft", "in_general": "The crystal is relaxed with density functional theory in a plane-wave PAW code, using r²SCANh, a hybrid of r²SCAN with a tenth of exact exchange, with spin. DFT starts from a learned potential's guess (PET-MAD or PET-OMat) where that lies near the starting structure, and from the starting structure too where the guess goes far. A few collinear magnetic orders are tried wherever a moment survives, and the relaxation keeps the starting symmetry unless such an order lowers it. All this is at 0 K, for perfectly ordered crystals, without zero-point energy, spin–orbit coupling, a Hubbard U or long-range dispersion forces. Here r²SCAN relaxes each crystal first and searches its magnetic orders. r²SCANh then relaxes it again on a coarser k-mesh, and its energy is corrected to the usual mesh by the change that r²SCAN shows between the two. That leaves an error of about 2 meV per atom in an insulator, and up to 20 in a metal. Where both functionals give a crystal no moments and a gap of over 0.15 eV, and r²SCAN shows that the coarser mesh displaces its structure, that is corrected in the same way."}, "structure": {"cell": {"a": 6.721, "b": 7.298, "c": 9.852, "alpha": 109.22, "beta": 90.97, "gamma": 116.08}, "sites": [["Nb", "2i", 0.1041, 0.2186, 0.221], ["Br", "2i", 0.0744, 0.8176, 0.5714], ["Br", "2i", 0.1191, 0.626, 0.8527], ["Br", "2i", 0.2369, 0.1802, 0.9566], ["Br", "2i", 0.3006, 0.01, 0.246], ["Br", "2i", 0.44, 0.5711, 0.3286]], "relaxed_in": "r²SCANh", "starting_structure": "a measured one from the Crystallography Open Database", "before_relaxation": {"space_group": "P-1", "cell": {"a": 6.461, "b": 7.031, "c": 9.584, "alpha": 108.84, "beta": 90.89, "gamma": 116.16}, "sites": [["Nb", "2i", 0.1066, 0.2225, 0.2237], ["Br", "2i", 0.0778, 0.815, 0.5637], ["Br", "2i", 0.1233, 0.6183, 0.8526], ["Br", "2i", 0.2479, 0.1873, 0.9552], ["Br", "2i", 0.3074, 0.0057, 0.2482], ["Br", "2i", 0.4542, 0.5844, 0.3336]]}}, "values": {"volume_Å3_per_atom": 33.53, "density_g_per_cm3": 4.07, "formation_energy_eV_per_atom": -1.053, "band_gap_eV": 2.49, "least_direct_gap_eV": 2.55, "magnetic_order": "none"}, "measured": ["Measured at 215 K: a = 6.461 Å, b = 7.031 Å, c = 9.584 Å, α = 108.84°, β = 90.89° and γ = 116.16° (Tragl and Meyer, Zeitschrift für Kristallographie - New Crystal Structures 222, 161, 2007; COD 8102968). The relaxed volume is 10.7% larger. In the measured cell, the relaxed fractional coordinates put every atom within 0.10 Å of its measured place."], "notes_on_the_results": {"notes": ["Relaxed NbBr₅: space group P-1, 12 atoms in the primitive cell, 33.53 Å³ per atom, 4.07 g/cm³", "Neighbours: Nb has 6 Br at 2.42 to 2.73 Å [NbBr₆ octahedron, uneven bonds, angles 79 to 103°]. Br1 has 1 Nb at 2.42 Å. Br2 has 1 Nb at 2.46 Å. Br3 has 2 Nb at 2.73 Å (101° apart). Br4 has 1 Nb at 2.48 Å. Br5 has 1 Nb at 2.42 Å.", "The strongest bonds, judged by their lengths, form separate Nb₂Br₁₀ groups, and the shortest contact between those is Br–Br at 3.85 Å.", "Formation energy: −1.053 eV per atom, from bcc Nb (space group Im-3m) and solid Br₂ (space group Cmce).", "Magnetism: no moments.", "r²SCAN had relaxed the crystal to 33.42 Å³ per atom.", "Band gap (r²SCANh): 2.49 eV, indirect, from a point near k = (0.17, −0.22, 0.13) to a point near k = (0.29, 0.19, −0.34). The least direct gap is 2.55 eV, at a point near k = (0.21, −0.28, 0.17). On this structure r²SCAN's gap is 1.87 eV, and its least direct gap is 1.92 eV. Here k is in the reciprocal axes of the conventional cell."]}, "run_times": {"this_calculation": ["r²SCAN single point, 2 runs (12 atoms): 5 s (18 k-points) and 15 s (24 k-points, spin-polarised) on 4 vCPUs (AMD EPYC).", "r²SCAN single point (12 atoms, 120 k-points): 14 s on 16 vCPUs (Intel Xeon).", "r²SCAN relaxation, 2 runs (12 atoms): 9 s (120 k-points, 2 steps) and 10 s (24 k-points, 7 steps) on 16 vCPUs (Intel Xeon).", "r²SCANh relaxation (12 atoms, 18 k-points, 7 steps): 48 s on 16 vCPUs (Intel Xeon).", "r²SCAN single point with band energies, 2 runs (12 atoms, 24 k-points): 7 s (bands at 39 k-points) and 14 s (bands at 106 k-points) on 16 vCPUs.", "r²SCAN single point with band energies (12 atoms, 24 k-points, bands at 30 k-points): 10 s on 4 vCPUs (AMD EPYC).", "r²SCANh single point with band energies (12 atoms, 24 k-points, bands at 6 k-points): 18 s on 16 vCPUs (AMD EPYC).", "Together these used 34 vCPU-minutes."]}}